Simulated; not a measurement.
{"formula": "SnGeTe2", "space_group": "Pm", "property": "core-level binding energy in X-ray photoemission", "of": {"line": "Sn 3d5/2"}, "method": {"name": "HSE06 without the valence electrons' spin–orbit coupling, with a core electron taken out of one atom in a supercell of 32 atoms, and the valence electrons relaxed (ΔSCF)", "program": "dft", "known_error": "In our tests without moments, this calculation in HSE06 put 15 measured lines of elements past Ti too low by 0.4 to 2.8 eV, so only differences between one element's crystals should be set against measurements."}, "notes": ["The hole leaves the supercell charged. The DFT code adds 0.06 eV for its periodic images, with the electrons' permittivity of 32.7 to 38.9 that it gives in r²SCAN.", "Counted from the valence band's top, an energy tells as much of that top as of the atom's charge, and a spectrum that is counted from the Fermi level would lie higher.", "If the valence band's top is mainly of the p states of Te, spin–orbit coupling would raise it, and the energy with it, by tenths of an eV.", "The energies are the calculation's own, with no measured line to set their scale. In the supercell, the DFT code's search for a lower state of the electrons was off. Satellites, vibrations and surfaces are left out.", "The remaining notes are on the crystal's structure and ground state.", "With spin–orbit coupling a gap in r²SCAN+rVV10 is usually too narrow, so it needn't be nearer the real one than the gap without."], "caution": "The crystal's structure or ground state is in some doubt; see the notes after the results.", "structure": {"cell": {"a": 4.478, "b": 4.32, "c": 6.234, "beta": 92.43}, "sites": [["Sn", "1a", 0, 0, 0], ["Ge", "1b", 0.4589, 0.5, 0.5198], ["Te", "1a", 0.0429, 0, 0.4858], ["Te", "1b", 0.5253, 0.5, 0.9706]], "relaxed_in": "r²SCAN+rVV10", "starting_structure": "an ordered model of a disordered alloy, made by putting other elements into a structure from the Materials Project or the Crystallography Open Database and relaxing it with the learned potential PET-OMat"}, "values": {"binding_energy_from_the_valence_band_top_eV": 483.1, "counted_from": "the valence band's top"}, "ground_state": {"method": "r²SCAN+rVV10", "program": "dft", "energy_above_hull_meV_per_atom": 34, "magnetic_order": "none"}, "notes_on_the_results": {"notes": ["The same calculation in plain r²SCAN gives 485.60 eV. Part of that difference is the core's own, and alike in all of the element's crystals.", "The energies include +0.43 eV, by which a finer search of the k-points moves their zero in the ground state's own functional.", "The remaining notes are on the crystal's structure and ground state.", "In r²SCAN+rVV10, a gap as narrow as this crystal's is often half the real one, or less."]}, "run_times": {"this_property": ["HSE06 single point (4 atoms, 64 k-points): 9 s on 16 vCPUs (AMD EPYC).", "r²SCAN DFPT permittivity and Born charges with their ground state (4 atoms, 280 k-points, 1,404-point k-mesh for the density and further k-points of its own for the field's response): 3.2 min on 16 vCPUs (AMD EPYC).", "pydefect, image-charge correction: 2 s on 4 vCPUs (Intel Xeon).", "HSE06 ΔSCF core-level binding energy from a ground state and a spin-polarised core-hole run (32 atoms, 8 k-points): 14 min on 32 vCPUs (AMD EPYC).", "r²SCAN+rVV10 single point (4 atoms, 64 k-points): 14 s on 4 vCPUs (Intel Xeon).", "r²SCAN single point (4 atoms, 64 k-points): 5 s on 4 vCPUs (AMD EPYC).", "r²SCAN ΔSCF core-level binding energy from a ground state and a spin-polarised core-hole run (32 atoms, 8 k-points): 55 s on 16 vCPUs (AMD EPYC).", "Together these used 8.4 vCPU-hours."]}}